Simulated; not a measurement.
{"formula": "MnFeTe4", "space_group": "P2/m", "property": "magnetic ground state among collinear orders", "method": {"name": "r²SCAN+rVV10", "program": "dft", "known_error": "On metals of V to Ni other than oxides and halides in our tests, it told rightly whether a magnet has a net moment or is an antiferromagnet in 82 of 96, made strong magnets' net moments 14% too large on average, and gave moments to 13 of 22 that have no magnetic order. Its competing phases and elements may have used any of our builds. Put on one zero, their energies agreed within 0.13 meV per atom in nine of ten, but about one magnetic run in fifty ended in another state."}, "notes": ["The moments are spins alone, and a site's is that within a sphere whose radius is about 0.4 of its atom's shortest bond.", "A label such as Te1 counts that element's sites, in the structure's order.", "The values with spin–orbit coupling rest on a further run, with no atom moved and the spins started along c. All the others leave it out.", "The polarisation is averaged over about 0.1 eV.", "Moments that are too large can reverse the polarisation's sign, as they do in iron.", "In our tests, without rVV10, r²SCAN made most magnetic metals' net moments too large, a few by over half. A weak moment can be several times too large, and even a large one may not be real."], "caution": "Some of these results are doubtful; see the notes after them.", "structure": {"cell": {"a": 5.813, "b": 3.948, "c": 6.649, "beta": 89.67}, "sites": [["Mn", "1a", 0, 0, 0], ["Fe", "1f", 0, 0.5, 0.5], ["Te", "2m", 0.2464, 0, 0.342], ["Te", "2n", 0.2582, 0.5, 0.8301]], "relaxed_in": "r²SCAN+rVV10", "starting_structure": "a calculated one from the Alexandria database"}, "values": {"magnetic_order": "ferromagnetic", "kind_of_order_is_decided_in_this_method": true, "net_moment_μB_per_formula_unit": 5.43, "magnetisation_T": 0.41, "site_moments_μB": {"Mn": 3.67, "Fe": 2.6, "Te1": -0.16, "Te2": -0.14}, "spin_polarisation_at_fermi_level_percent": 43, "with_spin_orbit": {"sizes_of_spin_moments_μB": {"Mn": 3.66, "Fe": 2.58, "Te": 0.14}, "net_spin_moment_μB_per_formula_unit": 5.5}, "without_it_on_the_same_k_points": {"sizes_of_spin_moments_μB": {"Mn": 3.67, "Fe": 2.61, "Te": 0.16}, "net_spin_moment_μB_per_formula_unit": 5.39}, "list_of_orders": [{"order": "spins opposed in half of the Fe–Mn pairs at 3.86 Å, all of the Mn–Mn pairs at 3.94 Å and all at 6.65 Å", "energy_meV_per_magnetic_atom": -7.6}, {"order": "parallel spins", "energy_meV_per_magnetic_atom": 0}, {"order": "spins opposed in half of the Fe–Mn pairs at 3.86 Å, none of the Mn–Mn pairs at 3.94 Å and all at 6.65 Å", "energy_meV_per_magnetic_atom": 9.0}, {"order": "spins opposed in all of the Fe–Mn pairs at 3.86 Å, none of the Mn–Mn pairs at 3.94 Å and none at 6.65 Å", "energy_meV_per_magnetic_atom": 25}, {"order": "Fe opposed to Mn (spins opposed in all of the Fe–Mn pairs at 3.86 Å, none of the Mn–Mn pairs at 3.94 Å and none at 6.65 Å)", "energy_meV_per_magnetic_atom": 49}]}, "ground_state": {"method": "r²SCAN+rVV10", "program": "dft", "energy_above_hull_meV_per_atom": 48}, "notes_on_the_results": {"notes": ["By their coarse meshes of k-points, the list's energies can be several meV off.", "This is the lowest state found from 15 collinear starts. The list's distances and energies, per Mn or Fe atom, are from rougher runs with fewer k-points, on the structure relaxed from parallel spins. With the two compared states relaxed and with the full k-points, the best other state lies 8.6 meV per Mn or Fe atom higher. The list leaves out further states, from +14.2 up."]}}